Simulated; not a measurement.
{"series": "Loss of N2 from Cu(N2)Z as a neutral molecule, in the gas", "what_changes": "the ligand Z, which stays", "about": "These values are gathered from the members' own records, and the series may have further members that aren't given here. A pair of members is compared in the methods that have both. The methods disagree on it if two put it in opposite orders, each by more than any stated margin, and it's otherwise too close to tell if one is within that margin. Signs are counted likewise. A percentage is null where the mean size is within the margin. Agreement between methods doesn't show that they're right.", "quantities": [{"quantity": "the reaction's enthalpy at 298 K, in kJ/mol", "methods_and_checks": ["Single points, in Gaussian bases, on PBE0-D3(BJ) structures, with shared vibrational and spin–orbit terms. CCSD(T) is in a triple-zeta basis, with MP2's correction to quadruple zeta. A member may never have been made. The check that follows covers only the members that are marked as within it. On 25 measured binding enthalpies of neutral ligands (mostly CO on transition metals, and amines and ethers on group 13), ωB97M-V is off by a mean of 13 kJ/mol (12%), and misses the marks that were set beforehand."], "members": [{"member": "CuCp(N2) (Z = Cp)", "note": "It's within the check. ωB97M-V's reaction energy is 29 kJ/mol below CCSD(T)'s 127 (both electronic), so the main value is unsure.", "ωB97M-V": 90.8, "PBE0-D3(BJ)": 117.9, "r²SCAN-D4": 162.8, "ωB97M(2)": 132.3, "CCSD(T)": 120.2}, {"member": "CuCl(N2) (Z = Cl)", "note": "It's within the check. ωB97M-V's reaction energy is 27 kJ/mol below CCSD(T)'s 122 (both electronic), so the main value is unsure.", "ωB97M-V": 89.5, "PBE0-D3(BJ)": 107.4, "r²SCAN-D4": 144.3, "ωB97M(2)": 124.7, "CCSD(T)": 116.8}, {"member": "Cu(acac)(N2) (Z = acac, acetylacetonato)", "note": "It's within the check.", "ωB97M-V": 61.1, "PBE0-D3(BJ)": 82.0, "r²SCAN-D4": 116.7, "ωB97M(2)": 88.3, "CCSD(T)": 73.8}, {"member": "Cu(hfac)(N2) (Z = hfac, hexafluoroacetylacetonato)", "note": "It's within the check.", "ωB97M-V": 67.5, "PBE0-D3(BJ)": 85.7, "r²SCAN-D4": 118.1, "ωB97M(2)": 93.3, "CCSD(T)": 80.0}, {"member": "Cu(nacnac)(N2) (Z = nacnac, N,N'-dimethyl-2,4-pentanediiminato)", "note": "It's within the check.", "ωB97M-V": 41.8, "PBE0-D3(BJ)": 62.0, "r²SCAN-D4": 93.1, "ωB97M(2)": 66.9, "CCSD(T)": 47.2}], "agreement": {"margin": 4.0, "all methods": {"on_each_member's_sign": {"agree": 5, "disagree": 0}, "on_each_pair's_order": {"agree": 8, "disagree": 0, "too_close_to_tell": 2}}, "PBE0-D3(BJ) against ωB97M-V": {"on_each_member's_sign": {"agree": 5, "disagree": 0}, "on_each_pair's_order": {"agree": 8, "disagree": 0, "too_close_to_tell": 2}, "mean_difference": 20.9, "mean_absolute_difference_as_percent_of_the_mean_size": 29.7, "mean_absolute_difference_in_changes_between_members_as_percent_of_their_mean_size": 16.7}, "r²SCAN-D4 against ωB97M-V": {"on_each_member's_sign": {"agree": 5, "disagree": 0}, "on_each_pair's_order": {"agree": 8, "disagree": 0, "too_close_to_tell": 2}, "mean_difference": 56.9, "mean_absolute_difference_as_percent_of_the_mean_size": 81.1, "mean_absolute_difference_in_changes_between_members_as_percent_of_their_mean_size": 37.3}, "ωB97M(2) against ωB97M-V": {"on_each_member's_sign": {"agree": 5, "disagree": 0}, "on_each_pair's_order": {"agree": 9, "disagree": 0, "too_close_to_tell": 1}, "mean_difference": 31.0, "mean_absolute_difference_as_percent_of_the_mean_size": 44.1, "mean_absolute_difference_in_changes_between_members_as_percent_of_their_mean_size": 33.4}, "CCSD(T) against ωB97M-V": {"on_each_member's_sign": {"agree": 5, "disagree": 0}, "on_each_pair's_order": {"agree": 9, "disagree": 0, "too_close_to_tell": 1}, "mean_difference": 17.5, "mean_absolute_difference_as_percent_of_the_mean_size": 24.9, "mean_absolute_difference_in_changes_between_members_as_percent_of_their_mean_size": 49.7}}}, {"quantity": "the length of the bond that breaks, in Å", "methods_and_checks": ["Relaxed in PBE0-D3(BJ), in the DFT code. On 33 measured gas-phase bond lengths, PBE0-D3(BJ) is off by a mean of 0.009 Å (0.5%), and passes the marks that were set beforehand."], "members": [{"member": "CuCp(N2) (Z = Cp)", "PBE0-D3(BJ)": 1.784}, {"member": "CuCl(N2) (Z = Cl)", "PBE0-D3(BJ)": 1.804}, {"member": "Cu(acac)(N2) (Z = acac, acetylacetonato)", "PBE0-D3(BJ)": 1.797}, {"member": "Cu(hfac)(N2) (Z = hfac, hexafluoroacetylacetonato)", "PBE0-D3(BJ)": 1.807}, {"member": "Cu(nacnac)(N2) (Z = nacnac, N,N'-dimethyl-2,4-pentanediiminato)", "PBE0-D3(BJ)": 1.807}]}]}